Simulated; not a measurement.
{"formula": "BaN2F", "space_group": "Pmmn", "property": "Bader charges", "method": {"name": "r²SCAN, with Bader's analysis of the density", "program": "our DFT code", "known_error": "In our tests on over 100 crystals, our DFT code's and VASP's mean charges of an element differed by 0.01 e in the median, and by about 0.3 e at most, in perchlorates, where our DFT code's match a calculation with all the electrons."}, "notes": ["A Bader charge is not an oxidation state: in a salt it's usually smaller, and in an alloy it also counts how the atoms share the space.", "Our own script averages the atoms' charges, and gives any maximum of the density on a bond between two like atoms of a non-metal or metalloid to those atoms.", "Electrons between the atoms, as in an electride, count as an atom's unless the density has a maximum there.", "The remaining notes are on the crystal's structure and ground state.", "r²SCAN can give a metal moments that are too large, or that the real one lacks, and can choose the wrong order."], "caution": "The crystal's structure or ground state is in some doubt; see the notes after the results.", "structure": {"origin_choice": 2, "cell": {"a": 4.27, "b": 4.688, "c": 6.892}, "sites": [["Ba", "2a", 0.25, 0.25, 0.2094], ["N", "4e", 0.25, 0.1251, 0.6341], ["F", "2b", 0.25, 0.75, 0.0248]], "relaxed_in": "r²SCAN", "starting_structure": "a calculated one from the Alexandria database"}, "values": {"mean_charges_e": {"Ba": 1.65, "N": -0.4, "F": -0.85}, "mean_basin_volumes_Å3": {"Ba": 23.8, "N": 15.1, "F": 14.9}}, "ground_state": {"method": "r²SCAN", "program": "our DFT code", "energy_above_hull_meV_per_atom": 68, "magnetic_order": "ferromagnetic", "kind_of_order_is_decided_in_this_method": false}, "notes_on_the_results": {"notes": ["The remaining notes are on the crystal's structure and ground state.", "The magnetic order is undecided, since the lowest states are too close to rank with confidence.", "The ground state's bands, in r²SCAN, touch or overlap only slightly, and that functional can close a real gap."]}, "run_times": {"this_property": ["Our DFT code, r²SCAN single point with Bader charges (8 atoms, 280 k-points, spin-polarised): 29 s on 4 vCPUs (AMD EPYC)."]}}